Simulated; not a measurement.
{"formula": "SiC", "space_group": "F-43m", "property": "sound speeds, the Debye temperature, and rough estimates of the thermal conductivity", "method": {"name": "Christoffel's equation for sound, starting from the crystal as relaxed in PBEsol", "program": "dft", "run_in": "PBEsol", "by_quantity": ["Debye temperature, longitudinal speed of sound, transverse speed of sound: PBEsol, from the elastic constants"], "in_general": "The elastic constants, from strained cells in the ground state's own method, give the speeds and the Debye temperature. Cahill's model gives the conductivity of a glass, and Slack's formula a rough one for the crystal, with no scattering calculated and the anharmonicity guessed from Poisson's ratio. In our test on 51 measured crystals, with r²SCAN's elastic constants, Slack's was typically off by a factor of 2.6, either way. The ground state's own program gives the stresses. Our own scripts fit the elastic constants to them, and apply the published formulas."}, "values": {"longitudinal_sound_speed_of_a_polycrystal_in_km/s": 12.09, "shear_sound_speed_of_a_polycrystal_in_km/s": 7.61, "Debye_mean_of_the_sound_speeds_in_km/s": 8.3, "highest_sound_speed_in_any_direction_in_km/s": 13.02, "lowest_sound_speed_in_any_direction_in_km/s": 6.26, "acoustic_impedance_of_a_polycrystal_in_MRayl": 38.9, "Debye_temperature_from_the_elastic_constants_in_K": 1134, "least_lattice_thermal_conductivity_at_300_K_by_Cahill's_model_in_W/(m_K)": 1.71, "lattice_thermal_conductivity_at_300_K_by_Slack's_formula_in_W/(m_K)": 319.3}, "structure": {"cell": {"a": 4.357}, "sites": [["Si", "4a", 0, 0, 0], ["C", "4c", 0.25, 0.25, 0.25]], "relaxed_in": "PBEsol", "starting_structure": "a measured one from the Crystallography Open Database"}, "notes_on_the_results": {"notes": ["Sound, from the elastic constants by the DFT code's PBEsol: in a polycrystal 12.09 km/s lengthwise and 7.61 in shear, from a bulk modulus of 222 GPa, a shear modulus of 187 GPa and a density of 3.22 g/cm³. Its acoustic impedance is 38.9 MRayl.", "The three waves' speeds in km/s are 11.00, 8.69 and 8.69 along a. Over all directions they range from 6.26 to 13.02.", "Debye temperature: 1134 K, from a mean speed of 8.30 km/s, which is over the single crystal's directions and weights the slowest waves most.", "Cahill's model gives 1.71 W/(m K) at 300 K for the conductivity that its lattice would have as a glass, which is roughly the least that it could have.", "Slack's formula gives 320 W/(m K) at 300 K, for 2 atoms in the primitive cell and a Grüneisen parameter of 1.18, which is only guessed from Poisson's ratio, 0.17. No scattering of phonons was calculated."]}, "run_times": {"this_calculation": ["PBEsol relaxation in a fixed cell for the elastic constants, 2 runs (2 atoms, 10×10×10 k-mesh, 3 steps): 3 s each on 4 vCPUs (Intel Xeon)."]}}